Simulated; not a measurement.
{"material": "amorphous Zr₄₈Ti₂₁Ga₁₆Al₁₅ oxide", "nominal_atomic_percent": {"Al": 5.27, "Ga": 5.62, "O": 64.85, "Ti": 7.38, "Zr": 16.87}, "how_its_cells_were_made": "The learned potential PET-MAD-S 1.6 cooled 6 melts of about 100 atoms (starting temperature 3500 to 3900 K) at 78 to 86 K/ps, with its pressure corrected to DFT's, to 45% of their starting temperature, and then to 300 K in a few ps. VASP, in r²SCAN+rVV10 without spin, then relaxed each glass's atoms and volume at 0 K. Springs kept the hot anions from pairing. So fast a quench leaves more disorder than a real glass has, and the composition may really crystallise or unmix.", "cell": "Number 5 of 6. One cell's values scatter about the glass's.", "atoms_in_the_cell": {"Al": 5, "Ga": 5, "O": 65, "Ti": 8, "Zr": 17}, "structure": {"method": "A learned potential's quench, last relaxed in r²SCAN+rVV10 by our DFT code.", "cubic_cell_side_angstrom": 10.522, "positions_angstrom": {"Al": [[2.28, 2.65, 4.47], [6.03, 7.82, 8.05], [4.27, 3.3, 8.79], [4.31, 1.55, 6.76], [2.85, 8.78, 7.16]], "Ga": [[2.13, 5.82, 8.05], [8.69, 2.05, 2.12], [1.13, 2.9, 8.61], [3.51, 10.36, 4.84], [9.19, 9.46, 2.71]], "O": [[3.22, 10.16, 3.02], [8.48, 10.28, 5.75], [2.76, 8.68, 5.3], [0.59, 5.67, 1.7], [3.24, 0.05, 6.92], [8.77, 2.53, 5.58], [1.82, 3.79, 3.14], [5.71, 3.8, 9.79], [1.17, 1.31, 4.5], [8.78, 5.94, 3.45], [9.45, 7.36, 5.91], [1.26, 6.34, 4.08], [1.03, 1.09, 9.37], [6.48, 6.83, 6.54], [1.45, 6.63, 9.71], [8.83, 0.67, 3.31], [5.24, 9.48, 4.8], [5.84, 10.45, 2.32], [4.02, 7.51, 0.11], [8.64, 6.79, 0.99], [4.19, 7.36, 3.25], [7.8, 8.62, 3.47], [9.32, 7.5, 9.08], [3.85, 10.28, 0.44], [6.36, 7.93, 1.34], [6.64, 2.05, 4.17], [6.42, 4.28, 5.09], [8.98, 10.28, 8.9], [4.2, 4.77, 3.85], [2.85, 2.43, 8.01], [1.65, 7.33, 7.07], [6.45, 6.67, 9.36], [5.03, 3.27, 7.01], [2.47, 3.83, 5.75], [6.15, 9.2, 9.46], [0.37, 9.66, 6.47], [0.65, 4.67, 7.88], [8.94, 9.62, 0.91], [3.78, 6.08, 6.17], [9.61, 3.47, 2.72], [0.07, 2.21, 7.2], [3.59, 2.3, 10.38], [6.44, 6.58, 4.09], [8.91, 4.43, 9.84], [7.6, 2.24, 8.01], [4.89, 1.2, 8.5], [2.34, 8.1, 1.79], [1.05, 3.75, 10.29], [6.79, 1.09, 10.2], [6.23, 5.33, 1.72], [3.65, 5.04, 8.83], [4.41, 2.61, 2.29], [10.1, 4.76, 5.22], [0.93, 9.51, 0.44], [3.76, 1.71, 5.01], [4.52, 8.23, 7.28], [9.28, 1.79, 0.36], [7.32, 8.93, 7.43], [1.38, 1.25, 1.69], [3.38, 4.97, 1.14], [6.1, 0.97, 6.32], [2.45, 9.11, 8.87], [0.36, 9.22, 3.45], [7.02, 2.71, 1.57], [8.12, 4.57, 6.98]], "Ti": [[4.14, 4.44, 5.69], [2.24, 8.09, 10.42], [1.6, 10.04, 2.2], [10.11, 0.28, 10.27], [7.02, 2.78, 6.09], [9.79, 3.9, 6.71], [10.37, 4.93, 3.28], [7.35, 6.84, 2.49]], "Zr": [[5.26, 1.3, 0.99], [3.02, 0.54, 9.16], [4.94, 7.49, 5.26], [2.24, 3.12, 1.2], [7.79, 8.29, 10.31], [5.86, 3.73, 3.08], [5.09, 5.72, 10.49], [10.15, 0.93, 5.63], [6.93, 0.04, 4.4], [10.14, 5.82, 10.4], [2.76, 5.99, 2.73], [7.59, 3.0, 9.88], [9.28, 8.75, 7.38], [4.54, 8.83, 1.84], [0.83, 7.89, 5.18], [7.92, 5.94, 5.44], [6.79, 0.3, 8.28]]}}, "density": {"method": "The volume that VASP's r²SCAN+rVV10 gave after the learned potential's quench.", "known_error": "It was 4% from the measured density (root mean square) in 45 oxide glasses and dense films.", "g_per_cm3": 4.93}, "thermal_conductivity": {"method": "Calculated by the harmonic theory of Allen and Feldman, in r²SCAN+rVV10 without spin, by our plane-wave PAW DFT code. That relaxed the cell's atoms again at its volume, to 0.003 eV/Å, and found its force constants by perturbation theory, at 500 eV and Γ. They were interpolated to 4×4×4 wavevectors, with the long-ranged forces of the Born charges. A mode's diffusivity sums its couplings to the others by the heat flux, and we gave that sum's delta function a Gaussian's standard deviation of 1.2 meV, which is four spacings of the lower half of the modes. The modes have Bose–Einstein statistics, and the structure is frozen at every temperature. Anharmonicity, the long free paths of sound waves, any electrons' heat and a film's interfaces are left out.", "known_error": "It usually reads low, and it failed its check on films. For about 55 bulk oxide glasses at room temperature, it gave a median 0.8 of the measured value, and 0.65 to 1.1 for eight in ten. About a quarter of those were measured as diffusivities, which we multiplied by our own heat capacities. For 19 oxide and nitride films the median was 0.8 too, but that range was 0.5 to 1.6, and it predicted the changes between one laboratory's films no better than assuming none. In–Zn and In–Ga–Zn oxides read 0.45 to 0.75, and no oxide of Hf or Zr could be checked. Other temperatures are nearly unchecked, and the cold values can be much lower still, as Si₃N₄'s was at 100 K.", "at_300_k_w_per_m_k": 1.08, "along_x_y_and_z_at_300_k_w_per_m_k": [0.971, 1.13, 1.13], "by_temperature_w_per_m_k": {"100 K": 0.493, "150 K": 0.717, "200 K": 0.88, "250 K": 0.997, "300 K": 1.08, "400 K": 1.18, "500 K": 1.24, "600 K": 1.28}}, "dielectric_response": {"method": "Perturbation theory in r²SCAN+rVV10 by our DFT code, on a shifted 2×2×2 mesh, with the ions' part from the harmonic modes at Γ. One soft mode can dominate that part in a cell.", "known_error": "These weren't themselves checked against measurements. In 356 oxide cells both constants were a median 2% above those of a method in VASP, whose static constant erred by about 25% against measured oxides. That one was 1.6 to 1.8 times too high for five of nine films with much La or Zr, and only 0.4 to 0.6 of the four highest measured constants, those of Nb₂O₅, SrTa₂O₆, LaLuO₃ and a bismuth borate.", "electronic_dielectric_constant": 4.57, "static_dielectric_constant": 24.9, "mean_born_charges_e": {"Al": 3.1, "Ga": 3.29, "O": -2.44, "Ti": 4.73, "Zr": 5.23}}, "run_times": ["r²SCAN+rVV10 relaxation, perturbation theory with a field and Allen–Feldman sums in our DFT code (100 atoms): 496 s on 16 vCPUs (AMD EPYC)."]}